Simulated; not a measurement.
{"step": "MoF6* + SiI3* → MoF5* + SiFI3*", "face": "Mo₅Si₃(110)", "about": "Part of a network of reactions for the thermal atomic layer deposition of Mo5Si3 on itself. The slab was cut from the crystal at rev-vdW-DF2's lattice (a = 9.661, c = 4.905 Å), and is 6.8 Å thick, with its lowest 39% of atoms held and Si outermost. In rev-vdW-DF2 it had the lowest surface energy of 18 endings of 3 low-index faces that aren't polar, each in its smallest cell, at chemical potentials midway between those of the film's equilibria with its two neighbouring solids. In rev-vdW-DF2's tests of this slab with Cl, CO and an adatom, a finer k-mesh than the energies' moved an energy of adsorption by up to 0.01 eV (0.7%), a wider cell (where the site was the same) by 0.010 eV (0.5%), and more held layers by 0.11 eV (5.8%), where the percentages are of those energies' mean size.", "method": "Plane-wave PAW DFT in our DFT code. rev-vdW-DF2 made the structures and vibrations, from starts that learned potentials proposed, and r²SCAN+rVV10, optB88-vdW and RPBE are single points on those structures. optB88-vdW is close kin to rev-vdW-DF2, so their agreement shows little, and RPBE has no dispersion, so it binds large fragments too weakly. A star marks what is adsorbed. Each fragment is alone in its cell on a clean face, where a film that grows is crowded and rough. Energies are electronic, with no zero-point energy unless they say so. The slab is Mo50Si40, with its lowest 35 atoms held, in a cell of 1.68 nm² by 25 Å, with a dipole correction. Its k-mesh is 2×2 shifted for structures and 3×3 shifted for energies, which are extrapolated from a Gaussian smearing of 0.2 eV. Each energy had a search for lower electronic states. rev-vdW-DF2's also tested for a magnet, and the other methods have spin only where it found one. Wavenumbers are with the slab held still, so by the reduced mass the stretch of a bond to one of its atoms is too low, by up to about half where that atom is much the lighter. Reactants and products are each at their lowest found, and apart, from runs that aren't among those timed here. For a metal complex that any cycle doses, a whole silane, H2, O2, O3 and N2O, that is only among the forms in which it lands from the gas. Atoms count as bonded within 1.22 times the sum of their covalent radii plus 0.1 Å, and hollows of different stacking aren't told apart.", "search": "The learned potential PET-MAD began 36 scans and 80 guesses with the bonds half made, and refined the lowest. Another learned potential climbed from 32 copies of the lowest tops. DFT tried 2 of the lowest paths, and a lower one may exist. Moves between sites and conformers are taken to be faster than the step. One calculator jumped between all these structures, which is the likely cause of any warning on its trajectory's energy.", "known_errors": ["Against 15 barriers of small molecules on Ru, Rh, Ir and NiAl, derived from measurements (three are those of functionals that match molecular beams, one of them RPBE), the mean absolute error was 0.41 eV (46% of the mean size) in rev-vdW-DF2, 0.50 (55%) in r²SCAN+rVV10, 0.35 (39%) in optB88-vdW and 0.16 (18%) in RPBE. On average rev-vdW-DF2 put the 7 from the gas 0.56 eV (77%) too low, the 5 splittings on the surface 0.29 eV (31%) too low and the 3 recombinations 0.28 eV (22%) too high. In rev-vdW-DF2, 29 differences between them of over 0.2 eV (0.87 on average) were 58% off, and 86% had the right sign. So rev-vdW-DF2 missed our pass mark (0.2 eV and 25%, with differences under 50% off and 85% right in sign). RPBE met it. Trends between faces are barely tested. No measured case had a halogen, a precursor or a large ligand, or was on Mo or a silicide.", "In all 26 whole reactions that were checked against tabulated enthalpies (of metal halides, carbonyls and RuO₄), all four methods put the way from the gaseous precursor to the film too far uphill, by a mean 1.6 to 1.9 eV a molecule (47% to 57% of the mean size). Their spread doesn't show this error, and how it's shared among the steps is unknown.", "A random 162 steps were searched again on PET-MAD alone, about three times as hard and from another seed. In rev-vdW-DF2 its top was over 0.1 eV lower (about 14% of a typical barrier) in 24, and that much higher in 11. Only 10 of the lower ones were converged saddles that lead to the products, and those were at most 0.5 eV lower.", "As a test of the program alone, VASP made r²SCAN+rVV10 single points on the same structures for 1099 steps of smaller fragments without spin. Its barriers differed from our DFT code's by a mean 0.004 eV (0.6% of their mean size), and by at most 0.03."], "outcome": "On the lowest proposed path DFT couldn't converge this step's saddle, so the barrier is only an estimate, which may be too high or too low. The top is no stationary point: DFT relaxed it with its reacting coordinates held where PET-MAD's path was highest, and with springs on any other bond within the adsorbate that was about to part. ", "reaction_energy_eV": {"rev-vdW-DF2": -0.24, "r²SCAN+rVV10": -0.17, "optB88-vdW": -0.3, "RPBE": -0.31, "range": "0.14 eV, 55% of their mean size (0.13 eV without RPBE)", "signs": "agree"}, "in_rev-vdW-DF2": {"apart": {"MoF6*": "F to 1 Si (×2); F to 1 Mo", "SiI3*": "I to 2 Mo (×2); Si to 1 Si", "MoF5*": "Mo to 1 Mo and 2 Si; F to 1 Mo; F to 1 Si (×2)", "SiFI3*": "I to 2 Mo"}, "at_the_top": {"bonds_to_the_slab_Å": {"F2–Mo(s)": [2.18], "I8–Mo(s)": [2.83, 2.83], "Si9–Si(s)": [2.47], "I11–Si(s)": [2.65]}, "own_bonds_Å": {"Mo1–F2": 2.1, "Mo1–F3": 1.86, "Mo1–F4": 1.88, "Mo1–F5": 1.91, "Mo1–F6": 1.85, "Mo1–F7": 1.87, "I8–Si9": 3.0, "Si9–I10": 2.58, "Si9–I11": 2.98}, "bader_charge_e": -1.25, "bader_charges_e": {"Mo1": 2.78, "F2": -0.73, "F3": -0.59, "F4": -0.6, "F5": -0.65, "F6": -0.55, "F7": -0.59, "I8": -0.29, "Si9": 0.63, "I10": -0.39, "I11": -0.28}, "work_function_eV": {"clean": 4.94, "with_it": 5.54}, "d_band_centre_of_the_bonded_atoms_when_clean_eV": -0.32, "moment_of_the_cell_μB": 0.93, "largest_move_of_a_slab_atom_Å": 0.17, "wavenumbers_cm-1": "10 18 28 30 34 43 46 49 58 65 68 79 91 97 121 122 131 153 159 210 218 223 235 243 249 254 265 360 485 578 622 651 657", "structure_Å": "Mo1 0.00 0.00 2.96; F2 -0.46 -1.08 1.23; F3 -1.73 0.68 2.76; F4 -0.66 -1.44 3.98; F5 0.61 1.41 1.83; F6 0.43 0.95 4.50; F7 1.67 -0.81 2.78; I8 -4.94 -2.62 1.57; Si9 -2.16 -3.60 2.14; I10 -3.20 -5.55 3.47; I11 0.70 -4.32 2.54; Mo(s) 0.09 -1.38 -0.86; Mo(s) -4.24 -3.77 -0.93; Mo(s) -5.53 -1.35 -0.90; Si(s) -2.10 -4.93 0.06; Si(s) 0.12 -3.85 0.00"}}, "notes": ["MoF6* is taken as it lands from the gas, with no full bond from its Mo to the slab. A form with one may be much lower, and may be the one in which it lands on another face.", "SiFI3* is taken as it lands from the gas, with no full bond from its Si to the slab. A form with one may be much lower, and may be the one in which it lands on another face.", "Whatever has over nine atoms other than H is in a wider cell than the rest. Each energy is taken against its own cell's clean slab.", "Past the top further bonds part, to give MoF5* + SiFI2* + I*, so the path doesn't end at the equation's products, and any backward rate follows only from detailed balance."], "run_times": ["a search for a fragment's poses with the learned potential PET-MAD (97 atoms): 1,285 s on 16 vCPUs (AMD EPYC).", "a search for a step's saddles with the learned potential PET-MAD (101 atoms): 5,583 s on 16 vCPUs (Intel Xeon).", "rev-vdW-DF2 search for a saddle and its ends in our DFT code, with the learned potential PET-MAD choosing the steps (101 atoms): 14,564 s on 16 vCPUs (AMD EPYC).", "rev-vdW-DF2 relaxation of a slab in our DFT code (90 atoms): 49 s on 16 vCPUs (AMD EPYC).", "rev-vdW-DF2 single point on a slab in our DFT code, with a search for lower electronic states, 2 runs (90 atoms): 79 to 846 s each on 16 vCPUs (AMD EPYC, Intel Xeon).", "r²SCAN+rVV10 single point on a slab in our DFT code, with a search for lower electronic states (90 atoms): 182 s on 16 vCPUs (AMD EPYC).", "optB88-vdW single point on a slab in our DFT code, with a search for lower electronic states (90 atoms): 248 s on 16 vCPUs (Intel Xeon).", "RPBE single point on a slab in our DFT code, with a search for lower electronic states (90 atoms): 86 s on 16 vCPUs (AMD EPYC).", "searches for saddles and their ends with a learned potential, and not DFT (101 atoms): 47 s on one shared H100.", "rev-vdW-DF2 single point on a slab in our DFT code, with a search for lower electronic states (101 atoms): 305 s on 32 vCPUs (AMD EPYC).", "r²SCAN+rVV10 single point on a slab in our DFT code, with a search for lower electronic states (101 atoms): 527 s on 32 vCPUs (AMD EPYC).", "optB88-vdW single point on a slab in our DFT code, with a search for lower electronic states (101 atoms): 413 s on 32 vCPUs (AMD EPYC).", "RPBE single point on a slab in our DFT code, with a search for lower electronic states (101 atoms): 236 s on 32 vCPUs (AMD EPYC).", "rev-vdW-DF2 force constants of an adsorbate by finite differences in our DFT code, 2 runs (101 atoms): 1,425 to 3,315 s each on 16 vCPUs (AMD EPYC, Intel Xeon)."]}